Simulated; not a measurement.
{"formula": "SrCu2SiS4", "space_group": "I-42m", "property": "large polarons", "method": {"name": "r²SCAN, by Fröhlich's model and Feynman's solution of it, from the band masses, the Born charges and the vibrations at Γ", "program": "dft", "known_error": "In our tests on six simple semiconductors and halides, the electrons' coupling lay within 20% of the value that follows from measurements in five (listed by Devreese, arXiv:cond-mat/0004497) and was half of it in CuCl (whose measured phonon we took from memory), and holes, edges of d or f bands and compounds of Pb, Bi or Po weren't tested."}, "notes": ["Masses are in electron masses, at the polar phonons' energy from each band edge, and α is the Fröhlich coupling. The model leaves out short-range forces, which can trap a carrier whatever its α.", "Here k is in the reciprocal vectors of the cell that is given.", "The remaining notes are on the crystal's structure and ground state.", "r²SCAN puts Cu's and Ag's filled d levels too high, so such a compound's gap is typically 0.6 to 1.1 eV too narrow, and can close."], "caution": "Some of these results are doubtful; see the notes after them.", "values": {"electron_frohlich_coupling": null, "electron_polaron_binding_meV": null, "electron_polaron_mass_m_e": null, "hole_frohlich_coupling": 1.12, "hole_polaron_binding_meV": 36, "hole_polaron_mass_m_e": 0.93, "mean_longitudinal_polar_phonon_meV": 32}, "structure": {"cell": {"a": 6.21, "c": 8.189}, "sites": [["Sr", "2a", 0, 0, 0], ["Cu", "4d", 0, 0.5, 0.25], ["Si", "2b", 0, 0, 0.5], ["S", "8i", 0.1953, 0.1953, 0.3467]], "relaxed_in": "r²SCAN", "starting_structure": "a calculated one from the Alexandria database"}, "ground_state": {"method": "r²SCAN", "program": "dft", "energy_above_hull_meV_per_atom": 31, "magnetic_order": "none"}, "notes_on_the_results": {"notes": ["ε∞ is 6.30 and ε₀ is 10.1, and 1/ε∞ − 1/ε₀, as a mean over directions, is 0.0601. The longitudinal polar modes that screen most lie between 19 and 68 meV. One mean stands for them only roughly.", "Electrons, at the zone-boundary point k = (0, 0, 1): the conductivity mass is 0.51, and α uses ⟨√m⟩² = 0.51. Summed over the polar modes, α is 0.92, and with a mean phonon of 32 meV the length √(ħ/2mω) is 15.2 Å. The polaron is bound by 29.7 meV, and its mass is 0.60. None of these numbers for the electrons counts as a value, since in r²SCAN another valley at Γ, or a flat stretch of the band, lies within 0.05 eV of their edge, and the model leaves that out.", "Holes, at the zone-boundary point k = (0, 0, 1): the conductivity mass is 0.76, and α uses ⟨√m⟩² = 0.77. Summed over the polar modes, α is 1.12, and with a mean phonon of 32 meV the length √(ħ/2mω) is 12.5 Å. The polaron is bound by 36.2 meV, and its mass is 0.93. Another valley at a point near k = (0.5, 0, 0.5), 0.06 eV further from the gap, is left out."]}, "run_times": {"this_property": ["r²SCAN DFPT Γ-point phonons, permittivity and Born charges with their ground state (8 atoms, 5×5×5 k-mesh, further k-points of its own for the field's response): 23 s on 16 vCPUs (AMD EPYC).", "r²SCAN single point with band energies, 7 runs (8 atoms, 75 k-points): from 7 s (bands at 3 k-points) to 16 s (bands at 49 k-points) on 4 vCPUs (Intel Xeon), summing to 70 s.", "Together these used 11 vCPU-minutes."]}}